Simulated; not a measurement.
{"formula": "Ca3Ag(CO3)4", "space_group": "C2", "property": "magnetic moments under pressure", "method": {"name": "r²SCAN, from cells of slightly less and more volume with the shape and atoms relaxed, at 0 K", "program": "dft", "known_error": "In our tests of r²SCAN on three strongly magnetic metals, the net moment's fall with pressure was within 12% of the measured one in two of them, but three times too small in YFe₂, and in 29 crystals whose d ln m/d ln V was 1 or more, another meta-GGA found no magnetic order in half, and typically differed by a factor of two in the rest."}, "notes": ["The remaining notes are on the crystal's structure and ground state.", "Without a U, r²SCAN can turn an insulating oxide or halide with moments into a metal.", "r²SCAN can give a metal moments that are too large, or that the real one lacks, and can choose the wrong order."], "caution": "Some of these results are doubtful; see the notes after them.", "structure": {"cell": {"a": 8.142, "b": 10.087, "c": 6.53, "beta": 109.71}, "sites": [["Ag", "2a", 0, 0, 0], ["Ca", "2a", 0, 0.4932, 0], ["Ca", "4c", 0.2382, 0.7807, 0.5257], ["C", "2b", 0, 0.0414, 0.5], ["C", "2b", 0, 0.5172, 0.5], ["C", "4c", 0.2407, 0.7509, 0.0216], ["O", "2b", 0, 0.6442, 0.5], ["O", "2b", 0, 0.9147, 0.5], ["O", "4c", 0.0593, 0.4534, 0.3699], ["O", "4c", 0.0704, 0.1049, 0.3809], ["O", "4c", 0.173, 0.8104, 0.1495], ["O", "4c", 0.1988, 0.3177, 0.1016], ["O", "4c", 0.2436, 0.6237, 0.0216]], "relaxed_in": "r²SCAN", "starting_structure": "a calculated one from the Alexandria database"}, "values": {"log_moment_slope_with_log_volume": 0.21, "hydrostatic_bulk_modulus_GPa": 64.7}, "ground_state": {"method": "r²SCAN", "program": "dft", "energy_above_hull_meV_per_atom": 43, "magnetic_order": "ferromagnetic"}, "notes_on_the_results": {"notes": ["With 2% less and more volume (steps of 0.02 in ln V), and the shape and atoms relaxed, in the same magnetic order, the pressure changes by +1.34 and −1.25 GPa, which is a bulk modulus of 64.7 GPa. Each 1% of volume changes a by 0.37%, b by 0.25% and c by 0.23%, and the angles too.", "The integral of the spin density's size, which is 0.06 μB per atom, changes by −0.40% when squeezed and by +0.42% when stretched, so d ln m/d ln V is 0.21. The net moment doesn't change.", "Its elastic constants didn't settle whether the structure is mechanically stable, and these results are for it with its symmetry kept.", "The remaining notes are on the crystal's structure and ground state.", "The crystal's relaxation began in space group R32 with 20 atoms in the primitive cell, and didn't keep that symmetry."]}, "run_times": {"this_property": ["r²SCAN relaxation in a fixed cell, 9 runs (20 atoms, 384 k-points, spin-polarised): from 54 s (1 step) to 3.1 min (6 steps) on 16 vCPUs (AMD EPYC), summing to 20 min."]}}